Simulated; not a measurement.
{"formula": "Fe3Al", "space_group": "R-3m", "property": "magnetic ground state among collinear orders", "method": {"name": "r²SCAN", "program": "dft", "known_error": "On metals of V to Ni other than oxides and halides in our tests, it told rightly whether a magnet has a net moment or is an antiferromagnet in 82 of 96, made strong magnets' net moments 14% too large on average, and gave moments to 13 of 22 that have no magnetic order. Its competing phases and elements may have used any of our builds. Put on one zero, their energies agreed within 0.13 meV per atom in nine of ten, but about one magnetic run in fifty ended in another state."}, "notes": ["The moments are spins alone, and a site's is that within a sphere whose radius is about 0.4 of its atom's shortest bond.", "Moments that are too large can reverse the polarisation's sign, as they do in iron.", "r²SCAN puts the magnetic metals Cr, Fe and Co too low in energy beside many of their compounds, so one that has been made can seem unstable, most of all where that element is among its competing phases.", "In our tests r²SCAN made most magnetic metals' net moments too large, a few by over half. A weak moment can be several times too large, and even a large one may not be real."], "caution": "Some of these results are doubtful; see the notes after them.", "structure": {"cell": {"a": 8.214, "c": 2.521}, "sites": [["Fe", "9d", 0.5, 0, 0.5], ["Al", "3b", 0, 0, 0.5]], "relaxed_in": "r²SCAN", "starting_structure": "a calculated one from the Alexandria database"}, "values": {"magnetic_order": "ferromagnetic", "kind_of_order_is_decided_in_this_method": true, "net_moment_μB_per_formula_unit": 7.64, "magnetisation_T": 1.81, "site_moments_μB": {"Fe": 2.71, "Al": -0.11}, "spin_polarisation_at_fermi_level_percent": -34, "list_of_orders": [{"order": "parallel spins", "energy_meV_per_magnetic_atom": 0}, {"order": "spins opposed in 2/9 of the Fe–Fe pairs at 2.52 Å and half at 4.11 Å", "energy_meV_per_magnetic_atom": 144}, {"order": "spins opposed in 28% of the Fe–Fe pairs at 2.52 Å and half at 4.11 Å", "energy_meV_per_magnetic_atom": 183}, {"order": "spins opposed in 4/9 of the Fe–Fe pairs at 2.52 Å and half at 4.11 Å", "energy_meV_per_magnetic_atom": 298}, {"order": "spins opposed in all of the Fe–Fe pairs at 2.52 Å and none at 4.11 Å", "energy_meV_per_magnetic_atom": 586}]}, "measured": ["Measured on Fe3Al (phase not stated): ordered moment 2.18 μB (for Fe, 0 K, site D).", "Measured on Fe3Al (Fm-3m): ordered moment 2.14 μB (for Fe, Fe I site).", "Measured on AlFe3 (phase not stated): ordered moment 2.18 μB (for Fe, Fe B site, ordered alloy).", "Measured on Fe3Al (phase not stated): saturation magnetisation 1.4 T (13 wt% Al).", "Measured on Fe3Al (Fm-3m): saturation magnetisation 1.1 T (293 K).", "Measured on Fe3Al (Fm-3m): saturation moment per atom 1.3 μB."], "ground_state": {"method": "r²SCAN", "program": "dft", "energy_above_hull_meV_per_atom": 56}, "notes_on_the_results": {"notes": ["By their coarse meshes of k-points, the list's energies can be several meV off.", "The polarisation is averaged over about 0.1 eV, and is negative since it favours the minority spin.", "The crystal lies 56 meV per atom above another structure of this formula, one from our own calculations in space group R-3m too but with its atoms arranged differently.", "Another structure of this formula, one from the Materials Project in space group Fm-3m, lies 10 meV per atom below the crystal.", "This is the lowest state found from ten collinear starts. The list's distances and energies, per Fe, are from rougher runs with fewer k-points, on the structure relaxed from parallel spins. With the two compared states relaxed and with the full k-points, the best other state lies 133 meV per Fe higher. The list leaves out further states, from +300 up."]}}